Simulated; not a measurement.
{"formula": "Sc2(CN2)3", "space_group": "R-3c", "property": "point defect", "of": {"defect": "interstitial Cu"}, "method": {"name": "r²SCAN supercell at one k-point, searched from several starting structures in PBEsol, relaxed in VASP, given its energies by single points in our DFT code, corrected for its size, and set against HSE06's band edges", "program": "VASP 6.6.1 for the supercells' structures, with our DFT code for their energies, our DFT code for the band edges and the permittivity, and pydefect 0.10.1 for the correction", "known_error": "Twenty-nine levels of Ti to Cu, nearly all in tetrahedral semiconductors, were 0.2 eV from measured ones on average, but both in gaps of over 3.5 eV were 0.8 too high; formation energies were 0.5 eV off for Schottky and Frenkel pairs, nearly all in halides, and a like calculation of neutral oxygen vacancies was 0.8 eV off. All those tests but the oxygen vacancies' had VASP's energies for the supercells, and not our DFT code's. The cells weren't relaxed again in our DFT code, which would usually change the energies only slightly. A capture's relaxation and emission peak are more sensitive to that."}, "notes": ["Charges from +3 to −3 were calculated, in a supercell of 66 atoms whose images lie 10.2 Å apart. There, at one mean-value k-point, away from Γ, VASP relaxed 15 defect structures with PBEsol, and then, with r²SCAN, the best at each charge that the defect held. A relaxation stops, often at its first step in the second functional, once it is predicted to gain under 4 meV more in the first or 8 meV in the second, and that gain is counted. One that runs out of steps may have up to 50 meV left. The size correction (after Kumagai and Oba) uses a static permittivity of 7.6 to 18.4 by axis.", "Where Cu has a partly filled d or f shell, its levels are less sure, since r²SCAN misplaces such a shell.", "The remaining notes are on the crystal's structure and ground state.", "The gap in r²SCAN is typically 20 to 30% too narrow, by our tests."], "caution": "Some of these results are doubtful; see the notes after them.", "values": {"host_band_gap_eV": 4.67, "stable_charges": null, "transition_levels": [{"charges": "+2/+1", "above_valence_band_eV": 1.07, "below_conduction_band_eV": 3.6}, {"charges": "+1/-1", "above_valence_band_eV": null, "below_conduction_band_eV": null}, {"charges": "-1/-2", "above_valence_band_eV": 4.34, "below_conduction_band_eV": 0.33}], "formation_energy_with_fermi_level_at_valence_band_top_eV": {"+3": -2.1, "+2": -2.17, "+1": -1.09, "0": null, "-1": 6.45, "-2": 10.79}, "formation_energy_with_fermi_level_in_mid_gap_eV": 1.24, "growth_for_these_energies": {"favours_the_defect": "most", "chemical_potentials_from_elements_at_0_K_eV": {"Cu": 0.0}, "in_equilibrium_with": ["elemental Cu"]}, "unpaired_electrons": {"+2": 1, "+1": 0, "-1": 0, "-2": 1}, "capture_of_a_carrier": {"charge_before": 2, "captures": "electron", "zero_phonon_line_eV": 3.6, "relaxation_energy_eV": 0.8, "mean_phonon_energy_meV": 71, "huang_rhys_factor": null, "classical_barrier_to_nonradiative_capture_eV": 2.45, "emission_peak_if_radiative_eV": 2.8, "emission_width_at_300_K_eV": 0.6}}, "structure": {"cell": {"a": 5.958, "c": 28.96}, "sites": [["Sc", "12c", 0, 0, 0.1649], ["C", "18e", 0.3026, 0, 0.25], ["N", "36f", 0.0011, 0.4021, 0.957]], "relaxed_in": "r²SCAN", "starting_structure": "a calculated one from the Materials Project"}, "ground_state": {"method": "r²SCAN", "program": "our DFT code", "energy_above_hull_meV_per_atom": 0, "magnetic_order": "none"}, "notes_on_the_results": {"notes": ["Aligned by the mean electrostatic potential, HSE06's valence-band top lies 0.46 eV below r²SCAN's, and its conduction-band bottom 0.50 eV above r²SCAN's, whose gap is 3.71 eV with the supercell's settings. Unless it is said below, a deep level stays put while those edges move, so its depth changes by that edge's shift.", "The formation energies and levels are from single points in our DFT code with r²SCAN, at the same k-point, on the structures that VASP relaxed: the perfect cell's and the defect's at charges of +3, +2, +1, 0, −1 and −2. The elements' energies are our DFT code's too, as the chemical potentials are. The structures, the spins, the orbitals that decide which states count and the relaxation that follows a capture are VASP's. So are r²SCAN's own gap and band edges above, and the energy by which the perfect crystal traps a carrier, which therefore compares only roughly with the energies here.", "A charge between +1 and −1 may be stable too.", "At a charge of +1, it has 3 N at 2.02 to 2.08 Å. At a charge of +2, with one unpaired electron and 58% of the atoms' spin on one Cu, it has 4 N at 2.14 to 2.17 Å. At a charge of −1, it has 3 C at 2.00 to 2.08 Å and 3 N at 2.19 to 2.23 Å. At a charge of −2, with one unpaired electron and 57% of the atoms' spin on one Cu, two C and two Sc, it has 3 C at 1.95 to 2.17 Å and 2 N at 2.16 to 2.33 Å.", "At a charge of +2 the defect can capture an electron from the conduction-band bottom, which frees 3.60 eV. The atoms then move, by 7.4 amu^½ Å in mass-weighted distance, and give 0.80 eV to phonons, so the emission peaks at 2.80 eV. Of that relaxation, 0.23 eV is the correction for the cell's size, mostly for the ions' polarisation beyond it. The motion and its forces are only those within the cell. By the forces that set off that motion, the phonons' mean energy is 71 meV, and so the Huang–Rhys factor is 11. That makes the band 0.56 eV wide at half its height in the cold, and 0.60 eV at 300 K. The two states' parabolas cross 2.5 eV up, which is the classical barrier to capture without light. Any error in HSE06's gap passes into these energies. Stiff modes rule the phonons' mean energy, and far softer ones the atoms' motion, so that Huang–Rhys factor can't be trusted. This isn't the light of a transition within Cu's own d or f shells, which wasn't calculated. The electron is taken from its band's edge, though by this method it first traps itself in this crystal, by 0.16 eV, which would lower the zero-phonon line by as much. In our tests in GaN, this method's emission peaks were 0.15 to 0.9 eV too low.", "With the Fermi level near enough to the valence-band top its energy is below zero, so it would form until it had pushed the Fermi level back.", "The size correction reaches 1.8 eV, so the energy at a charge of +3 is less sure. The level (−1/−2) lies inside r²SCAN's own conduction band, and would leave the gap if it moved with that edge to HSE06's. By this method, the last electron at a charge of −2 is bound hardly more deeply, if at all, than one that traps itself in the perfect crystal, which gains 0.16 eV with its self-interaction avoided. So it may belong or pass to the host, and that charge may not be stable. Each charge's spin was chosen at a k-point that splits degenerate levels, and in PBEsol unless another came close there, so a higher one may be the true one. Only its likeliest places were calculated, so a lower one may have been missed. Only the nearest neighbours are listed, so longer bonds may be left out. HSE06 often makes so wide a gap too narrow, by a few tenths of an eV or, in the widest, by over 2 eV, so levels may lie further from one edge or both than is given, and one just inside the true gap may be missed. The edges' error also passes into the formation energies of charged states, and of those with a shallow or localised carrier.", "At some charges this defect may be lower with a carrier that traps itself beside it, since such a trap wasn't sought at every charge. So the values that this is likeliest to change aren't given, and the others are for the structures that were found."]}, "run_times": {"this_property": ["Our DFT code, r²SCAN single point, 8 runs: from 6 s (22 atoms, 32 k-points) to 42 s (67 atoms, 1 k-point, spin-polarised, charged cell) on 4 vCPUs, summing to 3.3 min.", "Our DFT code, HSE06 single point with band energies (22 atoms, 25 k-points, bands at 6 k-points): 93 s on 16 vCPUs (AMD EPYC).", "Our DFT code, r²SCAN single point with band energies (22 atoms, 64 k-points, bands at 4 k-points): 9 s on 4 vCPUs (AMD EPYC).", "Our DFT code, r²SCAN DFPT Γ-point phonons, permittivity and Born charges with their ground state (22 atoms, 32 k-points, further k-points of its own for the field's response): 82 s on 4 vCPUs (Intel Xeon 6975P-C).", "pydefect, finite-size charge corrections, 20 runs: 2 to 4 s each on 4 vCPUs (AMD EPYC), summing to 60 s.", "Its runs, timed or not, include those on the perfect crystal, and any on an element, but not those behind its hull of competing phases."]}}